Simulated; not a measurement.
{"formula": "Y2Ni2Sn", "space_group": "Immm", "property": "phonon-limited electrical resistivity", "method": {"name": "Harmonic phonons and their coupling to the electrons by linear response in r²SCAN, without spin–orbit coupling, and then the Boltzmann equation, whose result our own script scales to the converged plasma energy", "program": "dft", "known_error": "In our tests it gave 0.35 to 1.6 times the measured resistivities of 37 compounds, and typically 0.85 times."}, "notes": ["The mesh of phonons stands for a supercell 12 Å wide. The electrons' smearing of 0.4 eV, with which the phonons were calculated, can hide a weak charge-density wave. For the sums over the Fermi surface, the phonons and their coupling were interpolated onto a much denser mesh.", "The resistivity that is given without an axis is the inverse of the conductivity's mean over directions, the mean free path is a mean too, and the plasma energy a root mean square.", "In our tests on 20 superconductors, λ in r²SCAN was typically 1.5 times the value inferred from experiment."], "caution": "Some of these results are doubtful; see the notes after them.", "values": {"resistivity_300K_microohm_cm": 37, "resistivity_by_axis_300K_microohm_cm": {"a": 29, "b": 57, "c": 35}, "resistivity_rise_300K_percent_per_K": 0.35, "resistivity_77K_microohm_cm": 6.9, "resistivity_of_8nm_wire_along_best_of_three_axes_300K_microohm_cm": 42, "current_weighted_mean_free_path_300K_nm": 4.7, "drude_lifetime_300K_fs": 9.9, "electronic_thermal_conductivity_by_wiedemann_franz_300K_W_per_m_K": 20, "plasma_energy_eV": 3.6, "plasma_energy_by_axis_eV": {"a": 4.1, "b": 2.9, "c": 3.8}, "root_mean_square_fermi_speed_1e6_m_per_s": 0.4, "states_of_both_spins_at_fermi_level_per_eV_per_atom": 0.64, "electron_phonon_coupling_lambda": 0.41, "transport_electron_phonon_coupling": 0.43, "phonon_energy_below_which_half_of_the_transport_coupling_lies_meV": 13, "phonon_energy_below_which_half_of_the_resistivity_at_77K_lies_meV": 12}, "structure": {"cell": {"a": 4.267, "b": 5.592, "c": 8.314}, "sites": [["Y", "4i", 0, 0, 0.2972], ["Ni", "4g", 0, 0.2881, 0], ["Sn", "2b", 0, 0.5, 0.5]], "relaxed_in": "r²SCAN", "starting_structure": "a calculated one from the Materials Project"}, "ground_state": {"method": "r²SCAN", "program": "dft", "energy_above_hull_meV_per_atom": 19, "magnetic_order": "none"}, "notes_on_the_results": {"notes": ["In μΩ cm, the resistivity is 1207 times the transport coupling, λ_tr, over the square of the plasma energy in eV, times 0.97 for how fully 300 K excites the phonons, and times 0.98 for the rest: the current favours the states that scatter least, and the bands change within kT of the Fermi level. The rise with temperature and the value at 77 K are by Ziman's formula, which at 77 K lay 10 to 80% above the full Boltzmann equation in our tests.", "The wire is a square one along a, the best of three directions at right angles, whose walls scatter every electron diffusely. Wires in other directions may differ: in our two tests on cubic metals, they gave up to 7% more in NiAl, and about twice as much in ReO₃.", "The mean free path isn't scaled to the converged plasma energy, and its convergence with the mesh for the Fermi surface wasn't checked. With an eighth of the points on the mesh for the Fermi surface, the resistivity comes out within 1%, and the wire's differs by under 1%. The full mesh's density of states is within 3% of the converged one. The phonons' own mesh wasn't refined. At q = (0, 0.5, 0.5) and q = (0.5, 0, 0.5) in the reciprocal axes of the cell that is given, where a distortion would double the primitive cell, the phonons are merely interpolated, so an instability there could be missed."]}, "run_times": {"this_property": ["r²SCAN single point, 2 runs (5 atoms): 4 s (96 k-points) and 11 s (864 k-points) on 4 vCPUs (AMD EPYC).", "r²SCAN relaxation (5 atoms, 576 k-points, 2 steps): 26 s on 16 vCPUs (Intel Xeon).", "r²SCAN DFPT electron–phonon coupling with its ground state, Boltzmann resistivity and Eliashberg equations (5 atoms, 432 k-points, 16-point q-mesh, 8,192-point fine k- and q-mesh): 68 min on 60 vCPUs (Intel Xeon).", "Together these used 68 vCPU-hours."]}}